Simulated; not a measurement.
{"material": "amorphous Al₄₈La₂₃B₁₆Si₁₃ oxynitride with 31% N", "family": "silicate glasses and oxynitrides", "design": {"base": "Al", "second": "Si", "second_percent": 13, "third": "B", "third_percent": 16, "fourth": "La", "fourth_percent": 23, "nitrogen": 31}, "nominal_atomic_percent": {"Al": 20.38, "B": 6.79, "La": 9.77, "N": 17.84, "O": 39.7, "Si": 5.52}, "method": "One cell of this glass, which learned potentials quenched from the melt and DFT then relaxed. One cell's values scatter about the glass's. Springs kept the hot anions from pairing. So fast a quench leaves more disorder than a real glass has, and the composition may really crystallise or unmix. VASP then calculated the cells in r²SCAN+rVV10 at one k-point, without spin. A learned potential proposes how the ions follow a strain or a field, and directions in which it slides are pinned. That can leave one cell's modulus a fifth too high. The moduli are Voigt's averages, an upper bound. Neighbours are counted within 1.32 times the cation's usual distance to its three nearest anions, and their means are over the cations. The mean bond length averages each kind of bond's median. The formation energy is from the elements' crystals and molecules, with no correction. The electrons' responses are plain r²SCAN's. The spectrum is of independent electrons on a finer mesh, with the empty bands raised by HSE06's shift. Tauc's line is fitted where α is 30,000 to 200,000 per cm, and no gap is given where it ends well below the cells' lowest transitions. The index is at 633 nm, from ε∞ in a finite field, with that spectrum's dispersion.", "check_against_measurements": {"summary": "Against measurements on dense films and bulk glasses of oxides and oxynitrides, this method's mean error, and its root-mean-square error in a change, were: density 1% low and 5% (45 cases); Young's modulus 18% low and 21% (29 cases); index 1% high and 3% (34 cases); dielectric constant κ 3% low and 37% (76 cases); Tauc gap 13% low and 23% (31 cases, and 1 with no value). Over amorphous materials of all sorts, they were 1% high and 2% for 50 bond lengths, and 1% high and 13% for 53 coordination numbers. No formation energy or thermal conductivity was compared.", "properties": {"density": {"bar": "met", "least_change_taken_as_resolved": "12%"}, "Young's modulus": {"bar": "missed, with an error in a change of 21% (23% among films), against a bar of 11% and 64% for predicting no change", "least_change_taken_as_resolved": "26%"}, "refractive index": {"bar": "missed, with an error in a change of 4.1% among films, against a bar of 3.5% and 19% for predicting no change", "least_change_taken_as_resolved": "7%"}, "dielectric constant κ": {"bar": "missed, with an error in a change of 37% (45% among films), against a bar of 15% and 90% for predicting no change", "least_change_taken_as_resolved": "57%"}, "Tauc gap": {"bar": "missed, with an error in a change of 23%, against a bar of 9% and 39% for predicting no change", "least_change_taken_as_resolved": "26%"}, "mean bond length": {"bar": "missed, with an error in a change of 2.7% among films, against a bar of 2% and 22% for predicting no change", "least_change_taken_as_resolved": "4%"}, "mean coordination number": {"bar": "missed, with an error in a change of 13% (15% among films), against a bar of 10% and 69% for predicting no change", "least_change_taken_as_resolved": "17%"}}}, "atoms_in_the_cell": {"Al": 20, "B": 7, "La": 9, "N": 18, "O": 39, "Si": 6}, "density_g_per_cm3": 3.802, "youngs_modulus_gpa": 115.986, "mean_coordination": 4.595, "mean_bond_length_angstrom": 2.019, "formation_energy_ev_per_atom": -2.593, "static_dielectric_constant": 10.451, "refractive_index": 1.863, "tauc_gap_ev": 4.572, "bulk_modulus_gpa": 87.454, "shear_modulus_gpa": 45.344, "electronic_dielectric_constant": 3.383, "hse06_gap_between_levels_at_gamma_ev": 3.691, "failures": [], "structure_from_the_learned_potential": {"cubic_cell_side_angstrom": 10.849, "positions_angstrom": {"Al": [[7.452, 1.716, 8.714], [2.63, 5.786, 2.982], [9.047, 7.524, 10.324], [2.708, 4.421, 0.417], [10.227, 8.565, 7.799], [10.637, 3.389, 1.482], [1.636, 1.432, 5.747], [5.779, 1.059, 0.698], [9.582, 0.305, 6.332], [2.109, 4.368, 5.838], [8.976, 3.699, 9.604], [2.829, 10.081, 3.996], [3.786, 9.593, 0.89], [10.195, 5.358, 7.209], [1.478, 9.963, 9.655], [10.337, 6.33, 2.063], [1.422, 7.326, 0.74], [3.552, 7.294, 4.876], [7.558, 7.216, 3.568], [9.4, 9.038, 1.909]], "B": [[5.963, 10.513, 9.839], [7.478, 5.286, 5.862], [1.596, 9.907, 1.597], [6.572, 6.172, 10.295], [8.379, 0.062, 3.663], [4.2, 6.658, 0.25], [2.775, 10.492, 7.459]], "La": [[4.358, 7.863, 8.711], [0.193, 7.729, 4.781], [5.037, 4.068, 8.402], [3.732, 2.169, 2.998], [9.527, 0.315, 10.473], [7.166, 4.162, 1.326], [1.331, 2.836, 8.945], [9.749, 3.201, 4.712], [5.713, 0.448, 6.376]], "N": [[6.945, 0.664, 10.233], [1.986, 9.127, 0.389], [8.166, 0.081, 7.608], [2.849, 6.259, 0.163], [10.53, 6.961, 0.354], [4.667, 7.938, 0.884], [1.213, 6.791, 2.609], [0.229, 10.032, 2.133], [6.243, 8.515, 3.271], [7.865, 6.115, 10.45], [2.989, 0.668, 6.648], [6.056, 9.519, 8.847], [7.229, 6.55, 5.238], [2.811, 10.465, 2.215], [5.239, 5.933, 10.357], [2.643, 9.494, 8.315], [9.551, 0.466, 4.373], [9.255, 7.57, 3.057]], "O": [[8.706, 4.918, 6.313], [4.718, 10.661, 10.602], [5.539, 0.096, 2.125], [4.546, 10.383, 4.373], [1.054, 0.799, 9.939], [9.241, 2.062, 8.95], [0.053, 1.975, 2.591], [7.226, 3.508, 9.468], [2.846, 4.127, 7.369], [6.528, 6.236, 2.366], [10.68, 7.024, 7.122], [9.216, 3.184, 0.477], [10.235, 4.557, 8.736], [6.934, 8.839, 6.526], [2.404, 8.598, 4.783], [7.512, 3.591, 3.643], [2.135, 2.885, 4.862], [8.694, 9.034, 0.308], [2.655, 5.752, 4.857], [6.41, 4.376, 5.945], [7.792, 2.174, 5.762], [0.036, 1.596, 6.467], [3.397, 3.455, 9.988], [7.118, 10.84, 4.285], [1.093, 3.708, 0.403], [10.055, 4.635, 2.596], [1.408, 0.361, 4.305], [8.591, 8.231, 8.524], [10.335, 9.524, 6.344], [4.675, 7.72, 6.073], [10.755, 9.37, 9.219], [4.111, 6.852, 3.242], [5.404, 2.609, 1.359], [5.304, 2.331, 4.698], [6.063, 6.534, 7.727], [5.853, 1.966, 7.914], [3.112, 4.293, 2.195], [0.378, 4.653, 5.965], [8.439, 10.511, 2.37]], "Si": [[5.384, 7.421, 2.323], [6.714, 3.069, 4.962], [5.898, 10.116, 3.436], [0.053, 0.47, 3.274], [6.265, 7.354, 6.345], [7.527, 9.404, 7.979]]}}, "structure_relaxed_by_dft": {"cubic_cell_side_angstrom": 10.832, "positions_angstrom": {"Al": [[7.423, 1.782, 8.72], [2.675, 5.769, 3.021], [9.068, 7.459, 10.295], [2.674, 4.435, 0.424], [10.28, 8.575, 7.8], [10.546, 3.444, 1.491], [1.583, 1.435, 5.682], [5.731, 0.961, 0.674], [9.596, 0.315, 6.323], [2.058, 4.37, 5.826], [8.819, 3.924, 9.647], [2.837, 10.181, 4.24], [3.898, 9.612, 1.019], [10.147, 5.383, 7.184], [1.537, 9.995, 9.678], [10.382, 6.337, 2.098], [1.484, 7.345, 0.757], [3.589, 7.31, 4.88], [7.612, 7.169, 3.614], [9.428, 8.992, 1.864]], "B": [[5.946, 10.512, 9.755], [7.42, 5.265, 5.909], [1.646, 9.897, 1.652], [6.668, 6.055, 10.223], [8.37, 0.102, 3.598], [4.275, 6.616, 0.286], [2.752, 10.354, 7.222]], "La": [[4.348, 7.93, 8.789], [0.232, 7.734, 4.779], [4.938, 4.01, 8.419], [3.621, 2.131, 3.011], [9.484, 0.291, 10.4], [7.017, 4.092, 1.37], [1.148, 2.902, 8.964], [9.691, 3.214, 4.687], [5.771, 0.412, 6.322]], "N": [[6.918, 0.665, 10.191], [2.082, 9.147, 0.42], [8.23, 0.107, 7.641], [2.91, 6.266, 0.13], [10.553, 6.991, 0.394], [4.74, 7.903, 0.904], [1.281, 6.797, 2.611], [0.234, 10.019, 2.082], [6.303, 8.448, 3.323], [7.983, 5.928, 10.248], [2.952, 0.338, 6.18], [6.077, 9.526, 8.76], [7.202, 6.521, 5.276], [2.821, 10.421, 2.346], [5.341, 5.86, 10.418], [2.654, 9.554, 8.266], [9.512, 0.489, 4.356], [9.299, 7.572, 3.083]], "O": [[8.652, 4.881, 6.352], [4.667, 10.629, 10.486], [5.487, 10.594, 1.931], [4.621, 10.357, 4.323], [1.02, 0.829, 9.923], [9.19, 2.204, 9.03], [10.774, 1.988, 2.517], [7.087, 3.49, 9.469], [2.719, 3.995, 7.368], [6.606, 6.198, 2.374], [10.701, 7.029, 7.118], [9.091, 3.333, 0.53], [10.178, 4.624, 8.731], [7.027, 8.843, 6.48], [2.414, 8.581, 4.79], [7.45, 3.628, 3.682], [2.082, 2.903, 4.835], [8.632, 8.949, 0.296], [2.694, 5.753, 4.904], [6.337, 4.363, 5.996], [7.716, 2.147, 5.761], [0.053, 1.612, 6.507], [3.35, 3.429, 10.012], [7.081, 0.07, 4.143], [1.032, 3.781, 0.432], [10.076, 4.663, 2.681], [1.311, 0.44, 4.223], [8.633, 8.23, 8.509], [10.375, 9.537, 6.343], [4.686, 7.808, 6.089], [10.809, 9.348, 9.235], [4.176, 6.8, 3.271], [5.366, 2.444, 1.462], [5.228, 2.341, 4.694], [6.02, 6.595, 7.765], [5.801, 1.924, 7.89], [3.122, 4.289, 2.19], [0.332, 4.69, 5.919], [8.491, 10.529, 2.3]], "Si": [[5.451, 7.38, 2.345], [6.636, 3.073, 4.987], [5.911, 10.037, 3.378], [10.823, 0.48, 3.198], [6.263, 7.386, 6.362], [7.58, 9.403, 7.956]]}}, "run_times": ["melt and quench on the learned potential PET-MAD-S 1.6, 6 runs (99 to 101 atoms): 4,846 to 6,591 s each on 4 vCPUs (AMD EPYC).", "r²SCAN+rVV10 relaxation in VASP, 6 runs (99 to 101 atoms): 410 to 1,268 s each on 16 vCPUs (AMD EPYC).", "r²SCAN response to a field in VASP, 4 runs (99 to 101 atoms): 1,200 to 1,924 s each on 16 vCPUs (AMD EPYC).", "r²SCAN+rVV10 force constants in VASP, 4 runs (99 to 101 atoms): 455 to 864 s each on 16 vCPUs (AMD EPYC, Intel Xeon).", "r²SCAN+rVV10 elastic constants in VASP, 6 runs (99 to 101 atoms): 720 to 1,636 s each on 16 vCPUs (AMD EPYC, Intel Xeon).", "HSE06 levels in VASP, 4 runs (99 to 101 atoms): 229 to 316 s each on 16 vCPUs (AMD EPYC).", "r²SCAN optical spectrum in VASP, 4 runs (99 to 101 atoms): 497 to 959 s each on 16 vCPUs (AMD EPYC, Intel Xeon)."]}